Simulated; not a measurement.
{"formula": "MnGa2Se4", "space_group": "I-4", "property": "relaxed structure and formation energy", "method": {"name": "r²SCAN", "program": "dft", "known_error": "On compounds other than oxides and halides in our tests, it missed measured formation enthalpies by 0.06 eV per atom and volumes by 1.6% on average. Its competing phases and elements may have used any of our builds. Put on one zero, their energies agreed within 0.13 meV per atom in nine of ten, but about one magnetic run in fifty ended in another state."}, "notes": ["A learned potential took the relaxation's first steps, and DFT finished it. No distortion of lower symmetry was looked for, except any that an order of spins or orbitals brings, so the crystal may be unstable against one.", "The hull is built from a list of measured and predicted phases of these elements, in the same method. Most of those were relaxed by a learned potential and then loosely by DFT, which in a few left the potential's cell as it was.", "In our tests the cohesive energies of 22 transition metals missed by 0.4 eV per atom on average, and a compound carries its elements' errors in proportion.", "A label such as Ga1 counts that element's sites, in the structure's order.", "Its gap is called direct or indirect in the zone of the magnetic cell, which is twice as large as the crystal's primitive cell and folds its bands.", "r²SCAN can choose the wrong magnetic order, or give one to a crystal that really has none."], "caution": "Some of these results are doubtful; see the notes after them.", "values": {"formation_energy_eV_per_atom": -0.789, "energy_above_hull_meV_per_atom": 0, "cohesive_energy_eV_per_atom": 3.51, "band_gap_eV": 2.07, "gap_is_direct": false, "least_direct_gap_eV": 2.08, "density_g_per_cm3": 4.81, "volume_Å3_per_atom": 25.18, "magnetic_order": "antiferromagnetic", "kind_of_order_is_decided_in_this_method": true, "net_moment_μB_per_formula_unit": 0.0, "dimensions_of_bonding": 3, "is_polar": false, "nearest_neighbours_Å": {"Ga–Se": 2.42, "Mn–Se": 2.54}, "neighbours": {"Mn": "4 Se at 2.54 Å [MnSe₄ tetrahedron]", "Ga1": "4 Se at 2.42 Å [GaSe₄ tetrahedron]", "Ga2": "4 Se at 2.42 Å [GaSe₄ tetrahedron, angles 106 to 117°]", "Se": "2 Ga at 2.42 Å and 1 Mn at 2.54 Å"}, "shortest_distances_of_other_pairs_Å": {"Mn–Ga": 3.93, "Ga–Ga": 3.93}, "lowest_mixture_of_other_formulas": [{"formula": "MnGa6Se10", "space_group": "C2", "share_of_atoms": 0.809, "formation_energy_eV_per_atom": -0.733, "structure_is_by_analogy": true}, {"formula": "MnSe", "space_group": "F-43m", "share_of_atoms": 0.191, "formation_energy_eV_per_atom": -0.94, "structure_is_from": "the Materials Project"}], "energy_above_that_mixture_meV_per_atom": -16}, "measured": ["Measured at an unlisted temperature: a = 5.676 Å and c = 10.760 Å (Zeitschrift für Naturforschung B 31, 886, 1976; COD 7222755). The relaxed volume is 1.7% larger. In the measured cell, the relaxed fractional coordinates put every atom within 0.02 Å of its measured place.", "The measured optical gap is 2.5 eV, at 298 K, from a Tauc plot of absorption, on a single crystal, taken here to be of the form with space group I-4 (Millán and Morón, Journal of Applied Physics, 2001).", "The measured slope of the gap with temperature is −0.6 meV/K, from 80 to 300 K, by optical absorption, on a single crystal (Millán and Morón, Journal of Applied Physics, 2001).", "The measured magnetic order is antiferromagnetic, at 4.2 K, by neutron diffraction, on a powder (Rimet et al., Journal de Physique, 1982).", "The measured Néel temperature is 6.4 K, from the peak in heat capacity, on a single crystal (Rimet et al., Journal de Physique, 1982).", "The measured Weiss temperature is −23 ± 2 K, by magnetic susceptibility, on a powder (Rimet et al., Journal de Physique, 1982).", "The measured bulk modulus is 44 ± 2 GPa (quoted by Gomis et al., Journal of Applied Physics, 2013).", "A real order can be non-collinear, or repeat over a longer distance than any of the few arrangements that are calculated.", "Measured: band gap 2.67 eV (defective chalcopyrite, single crystal, 0 K, temperature-dependent optical absorption).", "Measured: volume 24.76 Å³/atom (diffraction)."], "structure": {"cell": {"a": 5.699, "c": 10.851}, "sites": [["Mn", "2a", 0, 0, 0], ["Ga", "2b", 0, 0, 0.5], ["Ga", "2c", 0, 0.5, 0.25], ["Se", "8g", 0.2345, 0.2468, 0.6335]], "relaxed_in": "r²SCAN", "before_relaxation": {"source": "a measured one from the Crystallography Open Database", "space_group": "I-4", "cell": {"a": 5.676, "c": 10.76}, "sites": [["Mn", "2a", 0, 0, 0], ["Ga", "2b", 0, 0, 0.5], ["Ga", "2c", 0, 0.5, 0.25], ["Se", "8g", 0.235, 0.244, 0.633]]}}, "notes_on_the_results": {"notes": ["Through its 4 Se, Mn shares corners with 8 Ga. Through its 4 Se, each Ga shares corners with 4 Mn and 4 Ga (Ga–Se–Ga 109°).", "The formation energy is relative to antiferromagnetic δ-Mn (lower in r²SCAN than its usual form), α-Ga and trigonal Se.", "The MnSe in the mixture lies 40 meV per atom below its usual form, which is in space group Fm-3m (COD 1541251).", "Another structure of this formula, one from the Materials Project in space group I-42m, lies 13 meV per atom above the crystal.", "The relaxed crystal is itself among the listed phases, one from the Materials Project, and the Materials Project or the COD lists a sample in its space group.", "Without a U, the gap in r²SCAN of a compound with moments on an open d shell can be several times too narrow."]}, "run_times": {"relaxation_and_ground_state": ["r²SCAN single point, 6 runs (spin-polarised): from 8 s (7 atoms, 4×4×4 k-mesh) to 21 s (7 atoms, 245 k-points) on 4 vCPUs, summing to 79 s.", "r²SCAN single point, 2 runs (14 atoms, spin-polarised): 9 s (32 k-points, light settings) and 28 s (128 k-points) on 16 vCPUs (AMD EPYC).", "r²SCAN relaxation (7 atoms, 4×4×4 k-mesh, spin-polarised, 5 steps): 14 s on 4 vCPUs (Intel Xeon).", "r²SCAN single point with band energies, 2 runs (14 atoms, 128 k-points, spin-polarised): 54 s (bands at 29 k-points) and 3.0 min (bands at 133 k-points) on 16 vCPUs.", "Together these used 79 vCPU-minutes."]}}